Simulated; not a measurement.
{"formula": "BaCu4As2", "space_group": "R-3m", "property": "surface energy and work function", "of": {"face": "(1 0 -1 4)", "termination": "Cu, with Cu at 0.62 Å and As at 1.23 Å beneath it as cut"}, "method": {"name": "r²SCAN on a slab", "program": "dft", "known_error": "In our r²SCAN tests, work functions were 0.2 eV too low on average and up to 0.7 (37 faces of 16 crystals), and five elements' mean surface energies within 21% of measurement; compounds' are untested."}, "notes": ["Those differ slightly, which adds to the error of any difference between the runs, and can by itself fail a check.", "The surface stress is rough: in our test on one face of a metal, it went from 0.8 to 1.9 N/m with the mesh and the thickness.", "The cut breaks 15.0 Cu–As (2.47 to 2.76 Å), 10.0 Cu–Cu (2.56 to 2.66 Å) and 5.0 Ba–As (3.29 Å) bonds per nm², for the two new faces together.", "The slab is bare and stoichiometric. A learned potential (PET-OMat) chose its cut and starting positions, from which r²SCAN relaxed it, with its middle held. A reconstruction may have been missed, and no other thickness was tried.", "The remaining notes are on the crystal's structure and ground state.", "A real form can lie above another if it is made at high pressure or temperature. DFT can also misrank two forms, as r²SCAN puts rutile above anatase, and hcp Co above bcc."], "caution": "The crystal's structure or ground state is in some doubt; see the notes after the results.", "values": {"surface_energy_J_per_m2": 0.66, "work_function_eV": 3.5, "tensile_surface_stress_averaged_over_directions_N_per_m": 0.4, "outer_atoms_move_out_from_slab_middle_A": {"Cu": -0.52}}, "structure": {"cell": {"a": 4.189, "c": 24.705}, "sites": [["Ba", "3a", 0, 0, 0], ["Cu", "6c", 0, 0, 0.1445], ["Cu", "6c", 0, 0, 0.4442], ["As", "6c", 0, 0, 0.2428]], "relaxed_in": "r²SCAN", "starting_structure": "a measured one from the Crystallography Open Database", "slab": {"atoms": 28, "thickness_A": 12.5, "surface_cell": {"a": 4.19, "b": 9.55, "gamma": 90.0}}}, "ground_state": {"method": "r²SCAN", "program": "dft", "energy_above_hull_meV_per_atom": 47, "magnetic_order": "none"}, "notes_on_the_results": {"notes": ["The remaining notes are on the crystal's structure and ground state.", "Another structure of this formula, one from Alexandria in space group Cmmm, lies 29 meV per atom below the crystal."]}, "run_times": {"this_property": ["The learned potential PET-OMat, first guess at the structure, which DFT may not use (7 atoms): 11 s on 4 vCPUs (AMD EPYC).", "The learned potential PET-OMat, screening and relaxations of candidate slabs, 3 runs (at most 112 atoms): from 70 s (1 face) to 6.9 min (14 faces) on 16 vCPUs (AMD EPYC), summing to 9.3 min.", "r²SCAN relaxation in a fixed cell, 4 runs (cell with vacuum): from 10 s (14 atoms, 81 k-points, 4 steps) to 90 s (28 atoms, 45 k-points, 11 steps) on 16 vCPUs (AMD EPYC), summing to 3.1 min.", "r²SCAN single point, 3 runs: from 52 s (28 atoms, 78 k-points, cell with vacuum) to 73 s (28 atoms, 91 k-points, cell with vacuum) on 16 vCPUs (AMD EPYC), summing to 3.1 min.", "r²SCAN single point, 4 runs: from 33 s (14 atoms, 169 k-points, cell with vacuum) to 2.1 min (7 atoms, 1,729 k-points) on 4 vCPUs (AMD EPYC), summing to 5.0 min.", "r²SCAN single point (28 atoms, 104 k-points, cell with vacuum): 2.3 min on 16 vCPUs (AMD EPYC).", "Together these used 5.1 vCPU-hours.", "These runs were for 4 cuts of its faces together."]}}